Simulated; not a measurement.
{"formula": "Zn4SeS3", "space_group": "R3m", "property": "lattice thermal conductivity", "of": {"temperature_K": 600}, "method": {"name": "the phonons' Boltzmann equation with three-phonon, four-phonon and isotope scattering, and wave-like tunnelling between branches, on forces from r²SCAN", "program": "The DFT code, phono3py 4.13 and FourPhonon 1.3, with our own scripts for the force constants", "known_error": "In our test of r²SCAN near 300 K on 44 crystals that are bonded in three dimensions, it lay typically 13% above single crystals' measured values and 50% above polycrystals', and one in ten was off by a factor of 2."}, "notes": ["Se and S are ordered here on sites with like surroundings, over which a real sample may mix them at random. The conductivity is the ordered model's. Scattering by disorder is left out, so the disordered alloy's may be several times lower, above all where it mixes unlike masses.", "The conductivity is a mean over directions, for the perfect lattice as it is at 0 K, whether or not that survives to this temperature.", "The force constants were fitted to the forces in 170 randomly displaced supercells, with Born charges found by perturbation theory with r²SCAN.", "The strongest bonds set the cubic forces' share, which says little of a loosely held atom.", "The carriers' medians are weighted by the heat that each mode carries, and that of the free path needn't be the product of the other two. These medians follow whichever modes still carry the heat, so more scattering can raise them.", "Branches are counted from the lowest at each wavevector.", "The phonons' mesh has 1,521 wavevectors, and a listed mode's share of the heat is that of all its equivalent wavevectors together. The modes nearest Γ also stand for the longer waves that the mesh misses, so their shares, and those of the lowest frequencies, depend on the mesh. The four-phonon rates are sampled at random, so the lifetime and share of a mode that is scattered mostly that way can be far off.", "Tunnelling between branches is in the conductivity, and is left out of the shares of the heat and of the medians. Tunnelling isn't calculated again for any figure in grains, with one isotope or without four-phonon scattering.", "The grains' walls are taken to scatter every phonon.", "Wavevectors q are in the reciprocal axes of the conventional cell.", "The remaining notes are on the crystal's structure and ground state.", "The gap in r²SCAN is typically 20 to 30% too narrow, by our tests."], "structure": {"cell": {"a": 3.859, "c": 37.837}, "sites": [["Zn", "3a", 0, 0, 0], ["Zn", "3a", 0, 0, 0.2445], ["Zn", "3a", 0, 0, 0.4963], ["Zn", "3a", 0, 0, 0.748], ["Se", "3a", 0, 0, 0.3092], ["S", "3a", 0, 0, 0.0615], ["S", "3a", 0, 0, 0.558], ["S", "3a", 0, 0, 0.8097]], "relaxed_in": "r²SCAN", "starting_structure": "a calculated one from the Alexandria database"}, "values": {"conductivity_W_per_m_K": 8.0, "conductivity_by_axis_W_per_m_K": {"a": 8.2, "b": 8.2, "c": 7.5}, "isotopically_pure_conductivity_W_per_m_K": 8.1, "conductivity_in_100_nm_grains_W_per_m_K": 4.1, "lattice_thermal_diffusivity_mm2_per_s": 4.0, "isochoric_heat_capacity_MJ_per_m3_K": 1.99, "heat_carriers": {"median_free_path_nm": 100, "median_speed_km_per_s": 2.6, "median_lifetime_ps": 37, "percent_of_heat_capacity_that_carries_half_the_heat": 0.67}, "frequency_below_which_heat_is_carried_cm-1": {"50%": 43, "90%": 97}, "percent_of_heat_by_frequency_cm-1": {"0 to 20": 9, "20 to 40": 28, "40 to 60": 33, "60 to 80": 13, "80 to 100": 7, "100 to 120": 3, "120 to 140": 3, "over 140": 3}, "percent_of_heat_by_branch": {"1": 30, "2": 25, "3": 17, "4": 6, "5": 4, "6": 2, "7 to 24": 16}, "modes_that_carry_the_most_heat": [{"branch": 1, "at": "q = (1/13, 0, 0)", "equivalent_wavevectors": 6, "frequency_cm-1": 19, "speed_km_per_s": 2.6, "lifetime_ps": 180, "percent_of_heat": 3.6}, {"branch": 3, "at": "q = (0, 1/13, 1/3)", "equivalent_wavevectors": 6, "frequency_cm-1": 41, "speed_km_per_s": 4.9, "lifetime_ps": 56, "percent_of_heat": 3.3}, {"branch": 3, "at": "q = (1/13, 0, 0)", "equivalent_wavevectors": 6, "frequency_cm-1": 42, "speed_km_per_s": 5.3, "lifetime_ps": 41, "percent_of_heat": 3.3}, {"branch": 1, "at": "q = (1/13, 0, 1/3)", "equivalent_wavevectors": 6, "frequency_cm-1": 20, "speed_km_per_s": 2.6, "lifetime_ps": 160, "percent_of_heat": 2.6}, {"branch": 2, "at": "q = (1/13, 0, 0)", "equivalent_wavevectors": 6, "frequency_cm-1": 22, "speed_km_per_s": 2.8, "lifetime_ps": 110, "percent_of_heat": 2.6}, {"branch": 2, "at": "q = (0, 1/13, 1/3)", "equivalent_wavevectors": 6, "frequency_cm-1": 25, "speed_km_per_s": 2.9, "lifetime_ps": 120, "percent_of_heat": 2.6}, {"branch": 1, "at": "q = (0, 1/13, 1/3)", "equivalent_wavevectors": 6, "frequency_cm-1": 23, "speed_km_per_s": 2.9, "lifetime_ps": 110, "percent_of_heat": 2.4}, {"branch": 2, "at": "q = (1/13, 0, 1/3)", "equivalent_wavevectors": 6, "frequency_cm-1": 21, "speed_km_per_s": 2.5, "lifetime_ps": 150, "percent_of_heat": 2.4}], "heat_capacity_weighted_anharmonic_linewidth_percent_of_frequency": 4.0, "cubic_forces_at_classical_thermal_displacements_percent_of_harmonic": 30, "four_phonon_percent_of_heat_carrying_phonons_scattering": 24, "tunnelling_percent_of_conductivity": 3}, "ground_state": {"method": "r²SCAN", "program": "dft", "energy_above_hull_meV_per_atom": 10, "magnetic_order": "none"}, "notes_on_the_results": {"notes": ["The conductivity would be 36% higher without four-phonon scattering, and 1% lower in the relaxation-time approximation.", "Our own correction for the longest sound waves, which phono3py's mesh samples poorly, gives 10% of the conductivity.", "A separate calculation of its harmonic spectrum, by frozen waves, found no imaginary mode at its own wavevectors."]}, "run_times": {"this_property": ["Drawing of randomly displaced supercells: 1 s on 4 vCPUs (AMD EPYC).", "r²SCAN single point, 132 runs: from 7 s (24 atoms, 32 k-points) to 23 s (32 atoms, 20 k-points) on 16 vCPUs, summing to 24 min.", "r²SCAN single point, 42 runs (24 atoms): from 18 s to 29 s (both of those: 20 k-points) on 4 vCPUs, summing to 15 min.", "r²SCAN DFPT permittivity and Born charges with their ground state (8 atoms, 98 k-points, 392-point k-mesh for the density and further k-points of its own for the field's response): 23 s on 16 vCPUs (AMD EPYC).", "phono3py and FourPhonon, phonon Boltzmann transport with three-phonon scattering and randomly sampled four-phonon processes, after a fit of force constants to given forces (8 atoms, 1,521 three-phonon q-points): 2.1 min on 16 vCPUs (Intel Xeon).", "Together these used 8.1 vCPU-hours."]}}